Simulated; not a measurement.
{"formula": "Rb2V3MoF12", "space_group": "R-3m", "property": "relaxed structure and formation energy", "method": {"name": "r²SCAN+U (U = 1 eV on V and 2.7 eV on Mo)", "program": "dft", "known_error": "On oxides and halides with a U in our tests, it missed measured formation enthalpies by 0.03 eV per atom and volumes by 1% on average. Its competing phases and elements may have used any of our builds. Put on one zero, their energies agreed within 0.13 meV per atom in nine of ten, but about one magnetic run in fifty ended in another state."}, "notes": ["A learned potential took the relaxation's first steps, and DFT finished it. No distortion of lower symmetry was looked for, except any that an order of spins or orbitals brings, so the crystal may be unstable against one.", "The hull is built from a list of measured and predicted phases of these elements, in the same method. Most of those were relaxed by a learned potential and then loosely by DFT, which in a few left the potential's cell as it was.", "The energies of the metals with a U, and of O₂, F₂ and Cl₂, each have a shift that is fitted to measured formation enthalpies.", "In our tests on fluorides of Cr and Co, the method favoured the metal's higher valence by about 0.2 eV per metal atom, which bears on the energy above the hull.", "The states at the Fermi level are averaged over about 0.1 eV.", "A label such as F1 counts that element's sites, in the structure's order.", "The formation energy is relative to bcc Rb, V's fitted energy, Mo's fitted energy and F₂'s fitted energy.", "Our list of phases has no other structure of this formula, so none was compared.", "r²SCAN+U can choose the wrong magnetic order, or give one to a crystal that really has none."], "caution": "Some of these results are doubtful; see the notes after them.", "values": {"formation_energy_eV_per_atom": -3.054, "energy_above_hull_meV_per_atom": 12, "band_gap_eV": 0.0, "states_at_fermi_level_per_eV_per_atom": 0.12, "unenhanced_sommerfeld_coefficient_mJ_per_K2_per_mol_of_atoms": 0.27, "density_g_per_cm3": 3.67, "volume_Å3_per_atom": 16.28, "magnetic_order": "ferromagnetic", "kind_of_order_is_decided_in_this_method": false, "net_moment_μB_per_formula_unit": 11.0, "dimensions_of_bonding": 3, "is_polar": false, "nearest_neighbours_Å": {"V–F": 2.0, "Mo–F": 2.06, "Rb–F": 3.16}, "neighbours": {"Rb": "15 F (6 at 3.16 to 3.17 and 9 at 3.68 to 3.74 Å) [3 more F at 3.91 Å]", "V": "6 F (4 at 2.00 and 2 at 2.05 Å) [VF₆ octahedron, angles 85 to 95°]", "Mo": "6 F at 2.06 Å [MoF₆ octahedron, angles 84 to 96°]", "F1": "2 V at 2.00 Å (137° apart) and 2 Rb at 3.16 and 3.68 Å", "F2": "1 V at 2.05 Å, 1 Mo at 2.06 Å (V–F–Mo 131°) and 1 Rb at 3.17 Å"}, "shortest_distances_of_other_pairs_Å": {"V–V": 3.72, "V–Mo": 3.74}, "lowest_mixture_of_other_formulas": [{"formula": "RbV2F6", "space_group": "Pnma", "share_of_atoms": 0.5, "formation_energy_eV_per_atom": -3.162, "structure_is_by_analogy": true}, {"formula": "RbVF4", "space_group": "Pbcm", "share_of_atoms": 0.333, "formation_energy_eV_per_atom": -3.214, "structure_is_by_analogy": true}, {"formula": "MoF3", "space_group": "R-3c", "share_of_atoms": 0.148, "formation_energy_eV_per_atom": -2.795, "structure_is_from": "the Materials Project"}, {"formula": "Mo", "share_of_atoms": 0.018}], "energy_above_that_mixture_meV_per_atom": 12}, "structure": {"cell": {"a": 7.436, "c": 18.362}, "sites": [["Rb", "6c", 0, 0, 0.3814], ["V", "9d", 0.5, 0, 0.5], ["Mo", "3a", 0, 0, 0], ["F", "18h", 0.1302, 0.8698, 0.1892], ["F", "18h", 0.1376, 0.8624, 0.943]], "relaxed_in": "r²SCAN+U (U = 1 eV on V and 2.7 eV on Mo)", "before_relaxation": {"source": "a calculated one from the Alexandria database", "space_group": "R-3m", "cell": {"a": 7.583, "c": 18.794}, "sites": [["Rb", "6c", 0, 0, 0.3805], ["V", "9d", 0.5, 0, 0.5], ["Mo", "3a", 0, 0, 0], ["F", "18h", 0.13, 0.87, 0.1893], ["F", "18h", 0.1366, 0.8634, 0.9424]]}}, "notes_on_the_results": {"notes": ["Through its 6 F, V shares corners with 4 V (V–F–V 137°) and 2 Mo. Through its 6 F, Mo shares corners with 6 V. That count leaves out Rb.", "The lowest calculated mixture of competing phases rests on the fitted energy of Mo, with which that metal's compounds are usually off by 0.1 eV for each of its atoms, and seldom by over 0.3. Alloys and other metal-rich compounds of Mo are left out in r²SCAN+U, and one of them might lower the mixture.", "The magnetic order is undecided, since the lowest states are too close to rank with confidence.", "Occupations of the d shells' natural orbitals, out of 1 for each spin, with U = 2.7 eV on Mo and 1 eV on V: V, majority 0.99 × 2, 0.71, 0.15, 0.13 and minority 0.13, 0.11, 0.05, 0.04 × 2; Mo, majority 0.98 × 3, 0.24 × 2 and minority 0.20 × 2, 0.09 × 2, 0.08.", "The electrons with a U may settle in several states, and this is the lowest that a search found in this cell.", "Any gap is under 0.05 eV. Its Fermi level lies about 0.3 eV below a gap of about 1.6 eV, with 1 hole between them for every 18 atoms.", "The crystal comes out as a metal with its U, which suits insulators: a U favours moments, and an order of charges or orbitals that would open a gap can be missed."]}, "run_times": {"relaxation_and_ground_state": ["The learned potential PET-OMat, first guess at the structure, which DFT may not use (18 atoms): 11 s on 4 vCPUs (AMD EPYC).", "r²SCAN+U single point, 6 runs (18 atoms, spin-polarised): from 11 s (16 k-points, light settings) to 23 s (4×4×4 k-mesh, light settings) on 4 vCPUs (Intel Xeon), summing to 98 s.", "r²SCAN+U single point, 11 runs (spin-polarised): from 6 s (18 atoms, 128 k-points) to 40 s (18 atoms, 400 k-points) on 16 vCPUs, summing to 3.4 min.", "r²SCAN+U search for the lowest filling of the orbitals, 2 runs (18 atoms, 2×2×2 k-mesh, spin-polarised, light settings): 11 to 87 s each on 4 vCPUs (Intel Xeon).", "r²SCAN+U relaxation (18 atoms, 5×5×5 k-mesh, spin-polarised, 6 steps): 32 s on 16 vCPUs (Intel Xeon).", "r²SCAN+U single point (18 atoms, 4×4×4 k-mesh, light settings): 28 s on 4 vCPUs (Intel Xeon).", "r²SCAN+U single point with band energies, 3 runs (18 atoms, 400 k-points, spin-polarised): from 34 s (bands at 103 k-points) to 40 s (bands at 17 k-points) on 16 vCPUs (Intel Xeon), summing to 1.9 min.", "Together these used 1.8 vCPU-hours."]}}